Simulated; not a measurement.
{"formula": "MgB3O3(OH)5·5H2O", "space_group": "P-1", "property": "refractive index and optical absorption", "method": {"name": "r²SCAN+rVV10 by independent particles, moved to HSE06's gap, without excitons, local fields, phonons or spin–orbit coupling", "program": "dft", "known_error": "In our tests on 54 crystals with direct gaps over 1.2 eV, it missed the refractive index measured below the gap by 3% on average, while Abbe numbers were about a quarter too high, and absorption near the edge was often only half the measured."}, "notes": ["Local fields would lower the index and the absorption most for light polarised perpendicular to its chains.", "The onsets share the error of HSE06's gap. In our tests on 19 crystals other than halides to which it gave over 6 eV, HSE06 missed the measured gap, mostly an edge of absorption, by 0.65 eV on average, and was usually too narrow.", "The remaining notes are on the crystal's structure and ground state.", "The gap in r²SCAN+rVV10 is typically 20 to 30% too narrow, by our tests."], "caution": "The crystal's structure or ground state is in some doubt; see the notes after the results.", "structure": {"cell": {"a": 6.376, "b": 8.246, "c": 10.443, "alpha": 105.75, "beta": 99.14, "gamma": 109.24}, "sites": [["Mg", "2i", 0.1958, 0.3463, 0.2689], ["H", "2i", 0.0419, 0.7226, 0.19], ["H", "2i", 0.0292, 0.297, 0.4659], ["H", "2i", 0.0819, 1.0179, 0.8743], ["H", "2i", 0.1364, 0.5468, 0.7599], ["H", "2i", 0.1737, 0.2508, 0.7664], ["H", "2i", 0.146, 0.9044, 0.4017], ["H", "2i", 0.1947, 0.0271, 0.1647], ["H", "2i", 0.1824, 0.7269, -0.0005], ["H", "2i", 0.2294, 0.2285, 0.4788], ["H", "2i", 0.2441, 0.5227, 0.0819], ["H", "2i", 0.2898, 0.3373, 0.0295], ["H", "2i", 0.3177, 0.6883, 0.4536], ["H", "2i", 0.377, 0.5336, 0.616], ["H", "2i", 0.4239, 0.7055, 0.3281], ["H", "2i", 0.4054, 0.1216, 1.028], ["B", "2i", 0.3064, 0.9833, 0.6027], ["B", "2i", 0.3522, 0.7678, 0.7265], ["B", "2i", 0.4957, 0.8835, 0.1456], ["O", "2i", 0.0492, 0.2897, 0.7427], ["O", "2i", 0.0743, 0.0721, 0.1826], ["O", "2i", 0.1431, 0.6681, 0.7641], ["O", "2i", 0.1937, 0.3327, 0.4697], ["O", "2i", 0.213, 0.3999, 0.0875], ["O", "2i", 0.2434, 0.0151, 0.4826], ["O", "2i", 0.2573, 0.7417, 0.0927], ["O", "2i", 0.2659, 0.8091, 0.6001], ["O", "2i", 0.3331, 0.6186, 0.3661], ["O", "2i", 0.3614, 0.1553, 0.9468], ["O", "2i", 0.4064, 0.1318, 0.7218], ["O", "2i", 0.4755, 0.6493, 0.6907], ["O", "2i", 0.4901, 0.0636, 0.1655]], "relaxed_in": "r²SCAN+rVV10", "starting_structure": "a measured one from the Crystallography Open Database"}, "values": {"refractive_index_at_long_wavelengths": 1.51, "electronic_permittivity": 2.28, "refractive_index_at_589_nm": 1.52, "refractive_index_at_589_nm_by_polarisation": {"at 24° from a": 1.5, "at 32° from c": 1.52, "nearly perpendicular to the ac plane": 1.53}, "birefringence_at_long_wavelengths": 0.029, "birefringence_at_589_nm": 0.03, "abbe_number": 93, "onset_of_direct_absorption_at_1_per_μm_eV": 7.9, "onset_above_band_gap_eV": 0.79, "onset_of_direct_absorption_at_10_per_μm_eV": 8.71, "direct_absorption_at_589_nm_per_μm": 0, "efficiency_of_an_ideal_solar_cell_0.5_μm_thick_by_direct_absorption_percent": 0.0}, "measured": ["Measured: refractive index 1.51 (kurnakovite, at 589 nm, single listed value).", "Measured: size of the birefringence 0.036 (kurnakovite, at 589 nm).", "Measured: size of the birefringence 0.03 (kurnakovite, single crystal, at 589 nm)."], "ground_state": {"method": "r²SCAN+rVV10", "program": "dft", "energy_above_hull_meV_per_atom": 0, "magnetic_order": "none"}, "notes_on_the_results": {"notes": ["Every transition is moved up by 1.38 eV, which makes the least direct gap 7.24 eV, as in HSE06. The band gap in HSE06 is 7.10 eV, and without phonons nothing is absorbed between the two.", "The transition across r²SCAN+rVV10's least direct gap, at Γ, is weak: its Kane energy 2|p|²/m is 0.03 eV, as a mean over polarisations. That is summed over the 2 transitions within about 0.03 eV of the lowest. The first transition at that point whose mean Kane energy is 1 eV or more lies 1.04 eV higher.", "Direct absorption that is under 1 per μm, but can still matter in a thick piece, begins at the least direct gap of 7.24 eV.", "Some polarisation reaches 1 per μm at 7.80 eV, and at 8.19 eV all of them do, a spread of 0.39 eV. The first polarisation lies at 47° from a and the last at 8° from b, 82° apart.", "Up to 14 eV, the mean ε₂, smoothed, has a peak of 1.6 at 11.0 eV.", "The remaining notes are on the crystal's structure and ground state.", "Learned potentials relaxed some other structures of this formula and put them higher, and DFT didn't calculate them, so one may still be lower."]}, "run_times": {"this_property": ["HSE06 single point with band energies (64 atoms, 18 k-points, bands at 6 k-points): 42 s on 16 vCPUs (AMD EPYC).", "r²SCAN+rVV10 single point with independent-particle optics, 2 runs (64 atoms, 48 k-points): 43 s (1 k-point for the optics, 100 empty bands) and 10 min (140 empty bands) on 16 vCPUs (AMD EPYC).", "Together these used 3.1 vCPU-hours."]}}